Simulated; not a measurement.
{"formula": "Nb14WMn", "space_group": "P4/mmm", "property": "relaxed structure and formation energy", "method": {"name": "r²SCAN", "program": "dft", "known_error": "On magnetic metals in our tests, it missed measured formation enthalpies by 0.08 eV per atom and volumes by 2% on average. Its competing phases and elements may have used any of our builds. Put on one zero, their energies agreed within 0.13 meV per atom in nine of ten, but about one magnetic run in fifty ended in another state."}, "notes": ["A learned potential took the relaxation's first steps, and DFT finished it. No distortion of lower symmetry was looked for, except any that an order of spins or orbitals brings, so the crystal may be unstable against one.", "The values with spin–orbit coupling rest on a further run, with no atom moved and the spins started along c. All the others leave it out.", "The hull is built from a list of measured and predicted phases of these elements, in the same method. Most of those were relaxed by a learned potential and then loosely by DFT, which in a few left the potential's cell as it was.", "In our tests the cohesive energies of 22 transition metals missed by 0.4 eV per atom on average, and a compound carries its elements' errors in proportion.", "The states at the Fermi level are averaged over about 0.1 eV.", "A label such as Nb1 counts that element's sites, in the structure's order.", "The formation energy is relative to bcc Nb, bcc W and antiferromagnetic δ-Mn (lower in r²SCAN than its usual form).", "Our list of phases has no other structure of this formula, so none was compared.", "r²SCAN can give a metal moments that are too large, or that the real one lacks, and can choose the wrong order."], "values": {"formation_energy_eV_per_atom": 0.006, "energy_above_hull_meV_per_atom": 17, "cohesive_energy_eV_per_atom": 6.32, "band_gap_eV": 0.0, "states_at_fermi_level_per_eV_per_atom": 1.04, "unenhanced_sommerfeld_coefficient_mJ_per_K2_per_mol_of_atoms": 2.45, "density_g_per_cm3": 9.06, "volume_Å3_per_atom": 17.64, "magnetic_order": "antiferromagnetic", "kind_of_order_is_decided_in_this_method": true, "net_moment_μB_per_formula_unit": 0.0, "formation_energy_with_spin_orbit_eV_per_atom": 0.008, "band_gap_with_spin_orbit_eV": 0.0, "states_at_fermi_level_with_spin_orbit_per_eV_per_atom": 1.05, "dimensions_of_bonding": 3, "is_polar": false, "nearest_neighbours_Å": {"Nb–W": 2.81, "Nb–Nb": 2.82, "Nb–Mn": 2.86}, "neighbours": {"Nb1": "12 Nb (8 at 2.82 and 4 at 3.28 Å) and 2 W at 3.29 Å", "Nb2": "12 Nb (8 at 2.87 and 4 at 3.28 Å) and 2 Mn at 3.29 Å", "Nb3": "10 Nb (8 at 2.83 and 2 at 3.29 Å), 2 W at 3.28 Å and 2 Mn at 3.28 Å", "Nb4": "14 Nb (8 at 2.85, 4 at 3.28 and 2 at 3.29 Å)", "Nb5": "1 W at 2.81 Å, 12 Nb (6 at 2.82 to 2.87 and 6 at 3.24 to 3.32 Å) and 1 Mn at 2.86 Å", "W": "14 Nb (8 at 2.81, 4 at 3.28 and 2 at 3.29 Å)", "Mn": "14 Nb (8 at 2.86, 4 at 3.28 and 2 at 3.29 Å)"}, "lowest_mixture_of_other_formulas": [{"formula": "Nb", "share_of_atoms": 0.781}, {"formula": "NbW", "space_group": "Fd-3m", "share_of_atoms": 0.125, "formation_energy_eV_per_atom": -0.058, "structure_is_from": "OQMD"}, {"formula": "NbMn2", "space_group": "Ama2", "share_of_atoms": 0.094, "formation_energy_eV_per_atom": -0.037}], "energy_above_that_mixture_meV_per_atom": 17}, "structure": {"cell": {"a": 6.554, "c": 6.572}, "sites": [["Nb", "1a", 0, 0, 0], ["Nb", "1c", 0.5, 0.5, 0], ["Nb", "2e", 0, 0.5, 0.5], ["Nb", "2f", 0, 0.5, 0], ["Nb", "8r", 0.2469, 0.2469, 0.2519], ["W", "1b", 0, 0, 0.5], ["Mn", "1d", 0.5, 0.5, 0.5]], "relaxed_in": "r²SCAN", "before_relaxation": {"source": "a calculated one from the Alexandria database", "space_group": "P4/mmm", "cell": {"a": 6.552, "c": 6.577}, "sites": [["Nb", "1a", 0, 0, 0], ["Nb", "1c", 0.5, 0.5, 0], ["Nb", "2e", 0, 0.5, 0.5], ["Nb", "2f", 0, 0.5, 0], ["Nb", "8r", 0.2526, 0.2526, 0.2566], ["W", "1b", 0, 0, 0.5], ["Mn", "1d", 0.5, 0.5, 0.5]]}}, "run_times": {"relaxation_and_ground_state": ["The learned potential PET-OMat, first guess at the structure, which DFT may not use (16 atoms): 9 s on 4 vCPUs (Intel Xeon).", "r²SCAN single point, 3 runs (16 atoms, spin-polarised): from 10 s (36 k-points) to 25 s (150 k-points, light settings) on 4 vCPUs (AMD EPYC), summing to 59 s.", "r²SCAN single point, 9 runs (spin-polarised): from 10 s (16 atoms, 180 k-points, light settings) to 61 s (32 atoms, 350 k-points) on 16 vCPUs (AMD EPYC), summing to 4.1 min.", "r²SCAN relaxation, 3 runs (spin-polarised): from 25 s (16 atoms, 128 k-points, 6 steps) to 56 s (32 atoms, 72 k-points, 5 steps) on 16 vCPUs (AMD EPYC), summing to 2.1 min.", "r²SCAN relaxation (32 atoms, 72 k-points, spin-polarised, 6 steps): 19 min on 16 vCPUs (AMD EPYC).", "r²SCAN single point, 2 runs (32 atoms, 350 k-points, spin-polarised): 6.1 min each on 32 vCPUs (AMD EPYC).", "r²SCAN single point with band energies (32 atoms, 350 k-points, bands at 66 k-points, spin-polarised): 1.9 min on 16 vCPUs (AMD EPYC).", "r²SCAN single point with density of states (32 atoms, 54 k-points, 432-point k-mesh for the density of states, spin-polarised): 49 s on 16 vCPUs (AMD EPYC).", "r²SCAN+SOC single point with density of states (32 atoms, 54 k-points, 432-point k-mesh for the density of states): 2.9 min on 16 vCPUs (AMD EPYC).", "Together these used 15 vCPU-hours."]}}